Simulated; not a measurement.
{"formula": "Rb2KCdCl5", "space_group": "Immm", "property": "spin–orbit splittings at the band edges", "method": {"name": "r²SCAN with spin–orbit coupling", "program": "dft", "known_error": "In our tests on 11 semiconductors with no atom heavier than tellurium, r²SCAN's split-off energies were typically 5% under the measured ones (in Carrier and Wei, arXiv:cond-mat/0403409), while its gaps are usually too narrow, and its spin splittings have had only one test against measurement (Sakano et al., arXiv:1205.3005)."}, "notes": ["The bands, and so the gap, were made self-consistent with spin–orbit coupling, with no atom moved.", "The crystal has an inversion, which with time reversal keeps every level twofold, so no band's spins are split.", "Coordinates of k are in the reciprocal axes of the conventional cell.", "The remaining notes are on the crystal's structure and ground state.", "The gap of a halide in r²SCAN+rVV10 is typically 25 to 35% too narrow, by our tests."], "structure": {"cell": {"a": 5.044, "b": 7.334, "c": 15.412}, "sites": [["Rb", "4i", 0, 0, 0.294], ["K", "2b", 0, 0.5, 0.5], ["Cd", "2d", 0.5, 0, 0.5], ["Cl", "2c", 0.5, 0.5, 0], ["Cl", "8l", 0, 0.2474, 0.1219]], "relaxed_in": "r²SCAN+rVV10", "starting_structure": "a calculated one from the Alexandria database"}, "values": {"r²SCAN_gap_without_the_coupling_eV": 4.25, "r²SCAN_gap_with_the_coupling_eV": 4.24, "valence_top_at": "zone-boundary point k = (0, 0, 1)", "conduction_bottom_at": "Γ", "valence_spin_splitting_meV": 0, "valence_spin_splitting_coefficient_α_eV_Å": 0, "conduction_spin_splitting_meV": 0, "conduction_spin_splitting_coefficient_α_eV_Å": 0}, "ground_state": {"method": "r²SCAN+rVV10", "program": "dft", "energy_above_hull_meV_per_atom": 68, "magnetic_order": "none"}, "notes_on_the_results": {"notes": ["Without the coupling, neither edge is a threefold level that lies clear of the other bands, so no split-off energy is given."]}, "run_times": {"this_property": ["r²SCAN single point, 2 runs (9 atoms): 10 s (45 k-points) and 15 s (135 k-points) on 4 vCPUs (Intel Xeon).", "r²SCAN single point with band energies, 2 runs (9 atoms, 45 k-points): 10 s (bands at 8 k-points) and 20 s (bands at 43 k-points) on 4 vCPUs (Intel Xeon).", "r²SCAN+SOC single point with band energies (9 atoms, 45 k-points, with a search for the band edges over many further k-points): 11 s on 16 vCPUs (Intel Xeon).", "Together these used 6.6 vCPU-minutes."]}}